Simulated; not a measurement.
{"film": "amorphous ZrSiO₄", "guest": "Os", "charge": "+2", "method": "Plane-wave PAW DFT in our DFT code, at Γ, in fixed periodic cells with one added atom of the guest. Many starts were proposed by a learned potential, and r²SCAN found every structure here, with a cutoff of 330 eV, coarse grids and a held total spin. Energies are single points at those structures, with a free spin and the program's search for lower electronic states, in r²SCAN, r²SCAN+rVV10 and PBEsol at 570 eV, and in HSE06 and DD-PBE0 at 510 eV. (The cutoffs are smooth, and the program's warnings quote their upper ends, 10% higher.) Another method may prefer another site, spin or path than r²SCAN's. DD-PBE0 is PBE0 with 1/ε∞ of exact exchange, here 0.3. A full shell with a wide gap was tested for a magnetic state only in r²SCAN. There is no spin–orbit coupling, and no thermal or zero-point term. A cell's highest filled and lowest empty Kohn–Sham levels are given where they lie at the guest, shifted for its images, which can put them outside the gap.", "cells": "The film is modelled by 6 periodic cells, with no surface, which were chosen from 8 for a low energy, a wide gap and few dangling bonds. First the learned potential PET-MAD-S 1.6 quenched them from the melt at a median rate of about 70 K/ps, with springs to keep hot anions from pairing. r²SCAN, in an earlier build of our DFT code, then aged each by keeping whichever of over 100 local disturbances lowered it, and r²SCAN+rVV10 relaxed it to zero stress. This record uses 2 of them.", "check_against_measurements": "This film and charge haven't been checked. In the method's main check, which it missed, singly charged ions' barriers in SiO₂ and As₂Se₃ were about a quarter too low. Six looser comparisons were from 56% too low to 31% too high, and four disputed or doubtful measurements were missed by factors of 2 to 9.", "known_errors": "Cells' barriers scatter by a median 21% of their mean. A missed chain leaves a barrier too high, and a missed site too low. Searched twice as hard from another seed, 11 barriers under 2.8 eV moved by a mean of 7% (37% at worst). Higher ones are usually too high: 11 moved by a mean of 12% (39% at worst), mostly downwards. The RPA, at r²SCAN's structures, differed from 113 full shells' barriers by a mean of 4%, and VASP's r²SCAN from 14 barriers by 1%. In cells four times as large, 9 barriers at charge +1 moved by a mean of 1.4%, and 3 other saddles weren't found again. Real films have rarer and deeper traps, and other defects, than a few small cells do.", "film_alone": {"atoms_in_a_cell": {"O": 72, "Si": 18, "Zr": 18}, "density_g_per_cm3": 3.84, "r²SCAN_permittivity_at_Γ_as_a_median_of_three_cells": {"static": 10.43, "optical": 3.29}, "gap_at_Γ_eV": {"r²SCAN": 4.34, "r²SCAN+rVV10": 4.32, "PBEsol": 3.81, "HSE06": 5.51, "DD-PBE0": 6.78}}, "definitions": "A cell's barrier is the highest top on the lowest chain of hops found that takes the guest from its lowest site to a site at least 10 Å away, and counts from the lowest site. The search, in r²SCAN, pulled the guest from the low sites in many directions, ran elastic bands between some of them, converged the saddles that mattered, and relaxed to both sides of each. The other methods were run only at the first site and r²SCAN's one or two highest tops, so they can miss their own highest. It's that atom's own barrier, with no field and no other defect. The charge is the whole cell's, and the barrier has no correction for its images. The film's strain energy is that of its atoms as they stand, with the guest taken away, over the untouched film. Its lasting change compares the last site with the first, each emptied and relaxed. Two of the film's atoms count as bonded up to 0.33 Å over their covalent radii's sum, unless both are Si, Ge, B or P and they share two or more N, O or C neighbours. A bond is listed as broken or made only if their distance also changes by over 0.5 Å, and a metal's contacts with metals, Si or Ge aren't listed.", "this_charge's_mean_energy_over_the_stablest_at_mid-gap_eV": {"r²SCAN": 0.0, "HSE06": 0.0}, "mean_barrier_eV": {"r²SCAN": 2.41, "r²SCAN+rVV10": 2.37, "PBEsol": 2.25, "HSE06": 2.44, "DD-PBE0": 2.49}, "methods_spread_percent_of_r²SCAN's": 10, "methods_agree_on_the_cells'_order": true, "rates": {"about": "log₁₀ of the rate a second of such a move, from each method's mean barrier, with an assumed prefactor of 10¹³ a second, no field, and the film and the charge unchanged. An error of 0.2 eV is 1.5 powers of ten at 400 °C.", "100 °C": {"r²SCAN": -19.5, "r²SCAN+rVV10": -19.0, "PBEsol": -17.4, "HSE06": -20.0, "DD-PBE0": -20.6, "r²SCAN's_slowest_and_fastest_cells": [-22.8, -16.4]}, "400 °C": {"r²SCAN": -5.0, "r²SCAN+rVV10": -4.7, "PBEsol": -3.8, "HSE06": -5.3, "DD-PBE0": -5.6, "r²SCAN's_slowest_and_fastest_cells": [-6.8, -3.3]}}, "by_cell": {"cell 1": {"search": "11 paths that a learned potential proposed, 719 pulls and 26 bands met 438 sites and 103 converged saddles, in 32,867 force calls, of which the last 7,657 gained little or nothing.", "barrier_eV": {"r²SCAN": 2.65, "r²SCAN+rVV10": 2.61, "PBEsol": 2.75, "HSE06": 2.72, "DD-PBE0": 2.74}, "r²SCAN": {"lowest_site": {"film's_bonds_changed": {"broken": {"Zr–O": 11}, "made": {"Zr–O": 10}}, "neighbours_Å": "O 1.93, O 1.95, O 2.00, O 2.09", "guest's_Bader_charge_e": 1.24, "cell's_moment_μB": 2.0, "guest's_Hirshfeld_moment_μB": 1.52, "highest_filled_level": {"over_the_film's_valence_edge_eV": 1.42, "share_on_the_guest": 0.54}, "lowest_empty_level": {"over_the_film's_valence_edge_eV": 2.52, "share_on_the_guest": 0.64}, "film's_strain_energy_eV": 5.34, "atoms_within_3.6_Å_of_the_guest_xyz": "O 0.58 1.69 -0.73; O 0.80 -1.20 -1.31; O -1.08 -1.49 0.78; O -0.68 1.09 1.65; Zr -1.34 2.44 0.07; Zr -2.67 -0.84 -0.36; O 2.52 -0.28 1.53; O 0.95 -2.59 1.72; O -2.71 1.34 -1.19; Si 1.80 -1.38 2.40; Si -0.17 0.91 3.19; Si -0.66 -2.84 1.61; Si 0.86 -2.56 -2.15; O 0.65 -0.55 3.40"}, "highest_top": {"distance_from_the_lowest_site_Å": 4.1, "film's_bonds_changed_since_then": {"broken": {"Zr–O": 9}, "made": {"Zr–O": 13}}, "neighbours_Å": "O 1.99, O 2.05, O 2.07, O 2.26, Zr 2.81", "guest's_Bader_charge_e": 1.11, "cell's_moment_μB": 2.0, "guest's_Hirshfeld_moment_μB": 1.59, "highest_filled_level": {"over_the_film's_valence_edge_eV": 1.17, "share_on_the_guest": 0.7}, "lowest_empty_level": {"over_the_film's_valence_edge_eV": 2.44, "share_on_the_guest": 0.67}, "film's_strain_energy_eV": 2.91, "atoms_within_3.6_Å_of_the_guest_xyz": "O -1.60 1.13 -0.35; O 1.81 -0.95 0.19; O -0.91 -1.85 0.16; O 1.11 0.86 1.77; O 0.90 1.79 -1.88; Si 2.14 -0.39 1.71; Zr -0.61 2.22 1.61; O -1.32 -0.54 -2.48; Zr 0.98 -2.70 -0.54; Si -2.19 0.69 -1.84; Si -2.34 -2.57 0.62; O -0.10 3.54 0.09; Zr 0.25 0.69 -3.51"}, "hops": [{"top_eV": 2.36, "neighbours_at_the_top_Å": "O 1.95, O 2.01, O 2.14, O 2.67, O 2.69", "next_site_eV": 0.45, "neighbours_there_Å": "O 1.91, O 2.03, O 2.09, O 2.13", "guest_moves_Å": 1.4, "film's_largest_move_Å": 2.7, "lesser_sites_passed": 6}, {"top_eV": 1.79, "neighbours_at_the_top_Å": "O 2.02, O 2.05, O 2.12, O 2.41, O 2.44", "next_site_eV": 0.42, "neighbours_there_Å": "O 1.98, O 2.01, O 2.01, O 2.05", "guest_moves_Å": 1.8, "film's_largest_move_Å": 1.1, "lesser_sites_passed": 1}, {"top_eV": 2.58, "neighbours_at_the_top_Å": "O 1.92, O 2.02, O 2.18, O 2.41", "next_site_eV": 0.54, "neighbours_there_Å": "O 1.98, O 1.99, O 2.07, O 2.08", "guest_moves_Å": 0.1, "film's_largest_move_Å": 1.6, "lesser_sites_passed": 12}, {"top_eV": 2.65, "neighbours_at_the_top_Å": "O 1.99, O 2.05, O 2.07, O 2.26, Zr 2.81", "next_site_eV": 0.7, "neighbours_there_Å": "O 1.95, O 1.96, O 2.03, O 2.25, Zr 2.66", "guest_moves_Å": 4.9, "film's_largest_move_Å": 0.9, "lesser_sites_passed": 10}, {"top_eV": 2.51, "neighbours_at_the_top_Å": "O 2.08, O 2.11, O 2.24, O 2.48, O 2.48", "next_site_eV": 1.25, "neighbours_there_Å": "O 2.00, O 2.04, O 2.06, O 2.08", "guest_moves_Å": 3.6, "film's_largest_move_Å": 1.1, "lesser_sites_passed": 5}, {"top_eV": 2.54, "neighbours_at_the_top_Å": "O 2.04, O 2.09, O 2.12, O 2.32", "next_site_eV": 1.95, "neighbours_there_Å": "O 1.92, O 1.95, O 2.04, O 2.09, Zr 2.54", "guest_moves_Å": 3.2, "film's_largest_move_Å": 1.6, "lesser_sites_passed": 7}], "film's_bonds_changed_at_the_end": {"broken": {"Zr–O": 10}, "made": {"Zr–O": 11}}, "lasting_change_in_the_film_eV": -1.55}}, "cell 2": {"search": "7 paths that a learned potential proposed, 419 pulls and 13 bands met 199 sites and 50 converged saddles, in 15,156 force calls, of which the last 3,700 gained little or nothing.", "barrier_eV": {"r²SCAN": 2.18, "r²SCAN+rVV10": 2.14, "PBEsol": 1.75, "HSE06": 2.17, "DD-PBE0": 2.24}, "r²SCAN": {"lowest_site": {"film's_bonds_changed": "none", "neighbours_Å": "O 2.03, O 2.06, O 2.06, O 2.17", "guest's_Bader_charge_e": 1.22, "cell's_moment_μB": 2.0, "guest's_Hirshfeld_moment_μB": 1.67, "highest_filled_level": {"over_the_film's_valence_edge_eV": 1.49, "share_on_the_guest": 0.77}, "lowest_empty_level": {"over_the_film's_valence_edge_eV": 2.77, "share_on_the_guest": 0.68}, "film's_strain_energy_eV": 3.52, "atoms_within_3.6_Å_of_the_guest_xyz": "O 1.42 -0.14 1.44; O -1.46 0.66 -1.29; O -0.76 1.36 1.36; O 0.70 -1.46 -1.45; Zr -0.10 -0.36 2.86; Si -0.12 2.82 0.96; Si 1.91 -0.75 -2.30; O -0.24 3.11 -0.59; O -0.48 -2.22 2.37; O 2.88 1.64 -0.25; O 1.29 0.49 -3.08; Zr -2.69 -0.70 -2.14"}, "highest_top": {"distance_from_the_lowest_site_Å": 5.3, "film's_bonds_changed_since_then": {"broken": {"Zr–O": 1}, "made": {"Zr–O": 1}}, "neighbours_Å": "O 1.93, O 2.13, O 2.21, O 2.29, O 2.37, Zr 2.71", "guest's_Bader_charge_e": 1.16, "cell's_moment_μB": 2.0, "guest's_Hirshfeld_moment_μB": 1.57, "highest_filled_level": {"over_the_film's_valence_edge_eV": 0.75, "share_on_the_guest": 0.66}, "lowest_empty_level": {"over_the_film's_valence_edge_eV": 2.27, "share_on_the_guest": 0.66}, "film's_strain_energy_eV": 3.33, "atoms_within_3.6_Å_of_the_guest_xyz": "O -1.86 -0.52 0.05; O 0.90 -1.54 1.17; O -1.11 1.85 -0.46; O 2.08 0.27 -0.92; O -0.64 0.29 -2.27; Zr -1.13 -2.39 0.46; Zr 0.71 1.70 -1.98; O 1.81 0.64 2.23; O 1.38 2.68 0.02; O 0.54 -2.81 -0.97; Si 1.27 -0.82 2.66; Zr -2.62 0.46 -1.71; Zr 2.92 1.40 0.77; Si -1.46 3.05 0.64; O -0.20 -0.80 3.38"}, "hops": [{"top_eV": 1.37, "neighbours_at_the_top_Å": "O 2.05, O 2.15, O 2.25, O 2.46, O 2.56", "next_site_eV": 0.01, "neighbours_there_Å": "O 2.03, O 2.06, O 2.08, O 2.16", "guest_moves_Å": 0.0, "film's_largest_move_Å": 0.6, "lesser_sites_passed": 1}, {"top_eV": 0.68, "neighbours_at_the_top_Å": "O 1.87, O 2.02", "next_site_eV": 0.27, "neighbours_there_Å": "O 1.94, O 2.11, O 2.13, O 2.21", "guest_moves_Å": 1.8, "film's_largest_move_Å": 0.8, "lesser_sites_passed": 2}, {"top_eV": 1.86, "neighbours_at_the_top_Å": "O 1.90, O 2.12, O 2.61", "next_site_eV": 0.52, "neighbours_there_Å": "O 1.91, O 1.94, O 2.02", "guest_moves_Å": 2.7, "film's_largest_move_Å": 0.8, "lesser_sites_passed": 5}, {"top_eV": 2.18, "neighbours_at_the_top_Å": "O 1.93, O 2.13, O 2.21, O 2.29, O 2.37, Zr 2.71", "next_site_eV": 0.17, "neighbours_there_Å": "O 1.94, O 2.02, O 2.02, O 2.06, O 2.61, Zr 2.96", "guest_moves_Å": 3.3, "film's_largest_move_Å": 0.7, "lesser_sites_passed": 4}, {"top_eV": 2.12, "neighbours_at_the_top_Å": "O 1.99, O 2.08, O 2.08, O 2.16, O 2.50, Zr 2.67", "next_site_eV": 1.16, "neighbours_there_Å": "O 2.04, O 2.06, O 2.10, O 2.12, O 2.31, Zr 2.67", "guest_moves_Å": 2.6, "film's_largest_move_Å": 1.1, "lesser_sites_passed": 2}, {"top_eV": 2.14, "neighbours_at_the_top_Å": "O 2.01, O 2.04, O 2.05, O 2.37, O 2.52, O 2.69", "next_site_eV": 0.65, "neighbours_there_Å": "O 1.91, O 2.02, O 2.07, O 2.18", "guest_moves_Å": 3.8, "film's_largest_move_Å": 1.2, "lesser_sites_passed": 6}], "film's_bonds_changed_at_the_end": "none", "lasting_change_in_the_film_eV": 0.0}}}, "run_times": ["further relaxations at one charge, in r²SCAN at the searches' cutoff, in our DFT code, 2 runs (109 atoms): 191 to 223 s each on one H100.", "a stretch of the search for hops, in r²SCAN at the searches' cutoff, in our DFT code, 6 runs (109 atoms): 912 to 4,216 s each on one H100.", "searches for saddles and their ends with a learned potential, and not DFT, 4 runs (109 atoms): 263 to 309 s each on one shared H100.", "saddles from proposed paths, in r²SCAN at the searches' cutoff, in our DFT code, 2 runs (109 atoms): 394 to 805 s each on one H100.", "single points in r²SCAN, with the search for lower states, in our DFT code, 8 runs (108 to 109 atoms): 74 to 1,153 s each on 8 vCPUs (AMD EPYC 9755).", "single points in r²SCAN, then r²SCAN+rVV10, then PBEsol, with the search for lower states, in our DFT code, 6 runs (109 atoms): 279 to 829 s each on 8 vCPUs (AMD EPYC 9755).", "single points in HSE06, then DD-PBE0, with the search for lower states, in our DFT code, 6 runs (109 atoms): 37 to 58 s each on one H100.", "relaxations of the film with the guest taken out, in r²SCAN at the searches' cutoff, in our DFT code, 2 runs (108 atoms): 312 to 438 s each on 4 vCPUs (AMD EPYC 9755)."]}